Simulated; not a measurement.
{"formula": "FePd5", "space_group": "Cmmm", "property": "surface energy and work function", "of": {"face": "(1 1 0)", "terminations": ["Pd, with Fe at 0.60 Å beneath it as cut", "Pd, with Pd at 0.59 Å and Pd at 1.18 Å beneath it as cut"]}, "method": {"name": "r²SCAN on a slab", "program": "dft", "known_error": "In our r²SCAN tests on four faces of Fe and Ni, work functions were 0.25 to 1.0 eV too low, and Fe's mean surface energy matched measurement; other magnets' are untested."}, "notes": ["The slab was started in the crystal's magnetic order, and no other was tried at the face.", "The surface stress is rough: in our test on one face of a metal, it went from 0.8 to 1.9 N/m with the mesh and the thickness.", "The moments are sizes, for each element's outermost atoms, however deep those lie. Each is within a sphere whose radius is about 0.4 of its atom's shortest bond, so a change in that bond at the face changes the value by that alone.", "The cut breaks 42.0 Pd–Pd (2.70 to 2.81 Å) and 16.8 Fe–Pd (2.68 to 2.76 Å) bonds per nm², for the two new faces together.", "The slab's two sides differ, so its energy and stress are their means, and any pair of numbers is in the order of the terminations.", "The slab is bare and stoichiometric. A learned potential (PET-OMat) chose its cut and starting positions, from which r²SCAN relaxed it, with its middle held. A reconstruction may have been missed, and no other thickness was tried.", "The remaining notes are on the crystal's structure and ground state.", "r²SCAN can give a metal moments that are too large, or that the real one lacks, and can choose the wrong order."], "structure": {"cell": {"a": 3.876, "b": 11.509, "c": 3.921}, "sites": [["Fe", "2a", 0, 0, 0], ["Pd", "2c", 0.5, 0, 0.5], ["Pd", "4i", 0, 0.3386, 0], ["Pd", "4j", 0, 0.1636, 0.5]], "relaxed_in": "r²SCAN", "starting_structure": "a calculated one from the Alexandria database", "slab": {"atoms": 18, "thickness_A": 11.0, "surface_cell": {"a": 3.92, "b": 6.07, "gamma": 90.0}}}, "values": {"mean_surface_energy_J_per_m2": 1.9, "work_function_eV": [4.49, 4.75], "mean_tensile_surface_stress_averaged_over_directions_N_per_m": 1.8, "outer_atoms_move_out_from_slab_middle_A": [{"Pd": -0.01}, {"Pd": -0.14}], "moment_within_spheres_of_topmost_atoms_μB": [{"Pd": 0.35, "Fe": 3.58}, {"Pd": 0.31, "Fe": 3.58}], "their_moment_within_spheres_in_the_crystal_μB": [{"Pd": 0.39, "Fe": 3.59}, {"Pd": 0.35, "Fe": 3.59}]}, "ground_state": {"method": "r²SCAN", "program": "dft", "energy_above_hull_meV_per_atom": 0, "magnetic_order": "ferromagnetic"}, "notes_on_the_results": {"notes": ["Another cut of this face gives 1.95 J/m²."]}, "run_times": {"this_property": ["The learned potential PET-OMat, first guess at the structure, which DFT may not use (6 atoms): 7 s on 4 vCPUs (Intel Xeon).", "The learned potential PET-OMat, screening and relaxations of candidate slabs, 4 runs (at most 96 atoms): from 17 s (1 face) to 96 s (13 faces) on 16 vCPUs, summing to 3.2 min.", "r²SCAN relaxation in a fixed cell (12 atoms, 100 k-points, spin-polarised, cell with vacuum, 4 steps): 28 s on 16 vCPUs (Intel Xeon).", "r²SCAN single point, 6 runs (spin-polarised): from 34 s (12 atoms, 196 k-points, cell with vacuum) to 95 s (36 atoms, 63 k-points, cell with vacuum) on 16 vCPUs (AMD EPYC), summing to 5.8 min.", "r²SCAN single point, 2 runs (6 atoms, spin-polarised): 60 s (3,332 k-points) and 73 s (2,352 k-points) on 4 vCPUs (Intel Xeon 6975P-C).", "r²SCAN relaxation in a fixed cell, 3 runs (spin-polarised, cell with vacuum, 4 steps): from 61 s (18 atoms, 60 k-points) to 1.8 min (36 atoms, 30 k-points) on 16 vCPUs (AMD EPYC), summing to 3.9 min.", "Together these used 3.7 vCPU-hours.", "These runs were for 4 cuts of its faces together."]}}